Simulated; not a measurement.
{"formula": "TlSn(SO4)2", "space_group": "R-3", "property": "Bader charges", "method": {"name": "r²SCAN, with Bader's analysis of the density", "program": "our DFT code", "known_error": "In our tests on over 100 crystals, our DFT code's and VASP's mean charges of an element differed by 0.01 e in the median, and by about 0.3 e at most, in perchlorates, where our DFT code's match a calculation with all the electrons."}, "notes": ["A Bader charge is not an oxidation state: in a salt it's usually smaller, and in an alloy it also counts how the atoms share the space.", "Our own script averages the atoms' charges, and gives any maximum of the density on a bond between two like atoms of a non-metal or metalloid to those atoms.", "The values leave out spin–orbit coupling.", "The remaining notes are on the crystal's structure and ground state.", "r²SCAN can choose the wrong magnetic order, or give one to a crystal that really has none."], "caution": "The crystal's structure or ground state is in some doubt; see the notes after the results.", "structure": {"cell": {"a": 5.005, "c": 24.839}, "sites": [["Tl", "3a", 0, 0, 0], ["Sn", "3b", 0, 0, 0.5], ["S", "6c", 0, 0, 0.2413], ["O", "6c", 0, 0, 0.2998], ["O", "18f", 0.0049, 0.2831, 0.2206]], "relaxed_in": "r²SCAN", "starting_structure": "a calculated one from the Alexandria database"}, "values": {"mean_charges_e": {"Tl": 0.89, "Sn": 2.16, "S": 4.05, "O": -1.39}, "mean_basin_volumes_Å3": {"Tl": 30.1, "Sn": 13.9, "S": 3.6, "O": 15.9}}, "ground_state": {"method": "r²SCAN", "program": "our DFT code", "energy_above_hull_meV_per_atom": 62, "magnetic_order": "antiferromagnetic", "kind_of_order_is_decided_in_this_method": false}, "notes_on_the_results": {"notes": ["The remaining notes are on the crystal's structure and ground state.", "The magnetic order is undecided, since the lowest states are too close to rank with confidence.", "The gap depends on the order: in r²SCAN and on the same k-points, another state, with a net moment of 1.0 μB per formula unit, has a gap that is 0.14 eV narrower.", "Where a spin is spread over several atoms, as here, the gap in r²SCAN was typically about half of HSE06's in our tests."]}, "run_times": {"this_property": ["Our DFT code, r²SCAN single point with Bader charges (24 atoms, 128 k-points, spin-polarised): 45 s on 16 vCPUs (Intel Xeon)."]}}